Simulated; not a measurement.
{"material": "amorphous Ta₅₁Zr₂₆Ti₂₃ oxide", "family": "optical oxide films and glasses", "design": {"base": "Ta", "second": "Ti", "second_percent": 23, "third": "Zr", "third_percent": 26, "fourth": null, "fourth_percent": 0}, "nominal_atomic_percent": {"O": 69.28, "Ta": 15.67, "Ti": 7.07, "Zr": 7.99}, "method": "One cell of this glass, which learned potentials quenched from the melt and DFT then relaxed. One cell's values scatter about the glass's. Springs kept the hot anions from pairing. So fast a quench leaves more disorder than a real glass has, and the composition may really crystallise or unmix. VASP then calculated the cells in r²SCAN+rVV10 at one k-point, without spin. A cell counts as relaxed if no force is over 0.15 eV/Å. A learned potential proposes how the ions follow a strain or a field, and directions in which it slides are pinned. That can leave one cell's modulus a fifth too high. The moduli are Voigt's averages, an upper bound. Neighbours are counted within 1.32 times the cation's usual distance to its three nearest anions, and their means are over the cations. The mean bond length averages each kind of bond's median. The formation energy is from the elements' crystals and molecules, whose runs had their own cutoff and k-meshes, with no correction. The electrons' responses are plain r²SCAN's. The spectrum is of independent electrons on a finer mesh, with the empty bands raised by HSE06's shift. Tauc's line is fitted where α is 30,000 to 200,000 per cm, and no gap is given where it ends well below the cells' lowest transitions. The index is at 633 nm, from ε∞ in a finite field, with that spectrum's dispersion.", "check_against_measurements": {"summary": "Against measurements on dense films and bulk glasses of oxides and oxynitrides, this method's mean error, and its root-mean-square error in a change, were: density 1% low and 5% (45 cases); Young's modulus 18% low and 21% (29 cases); index 1% high and 3% (34 cases); dielectric constant κ 3% low and 37% (76 cases); Tauc gap 13% low and 23% (31 cases, and 1 with no value). Over amorphous materials of all sorts, they were 1% high and 2% for 50 bond lengths, and 1% high and 13% for 53 coordination numbers. No formation energy or thermal conductivity was compared.", "properties": {"density": {"bar": "met", "least_change_taken_as_resolved": "12%"}, "Young's modulus": {"bar": "missed, with an error in a change of 21% (23% among films), against a bar of 11% and 64% for predicting no change", "least_change_taken_as_resolved": "26%"}, "refractive index": {"bar": "missed, with an error in a change of 4.1% among films, against a bar of 3.5% and 19% for predicting no change", "least_change_taken_as_resolved": "7%"}, "dielectric constant κ": {"bar": "missed, with an error in a change of 37% (45% among films), against a bar of 15% and 90% for predicting no change", "least_change_taken_as_resolved": "57%"}, "Tauc gap": {"bar": "missed, with an error in a change of 23%, against a bar of 9% and 39% for predicting no change", "least_change_taken_as_resolved": "26%"}, "mean bond length": {"bar": "missed, with an error in a change of 2.7% among films, against a bar of 2% and 22% for predicting no change", "least_change_taken_as_resolved": "4%"}, "mean coordination number": {"bar": "missed, with an error in a change of 13% (15% among films), against a bar of 10% and 69% for predicting no change", "least_change_taken_as_resolved": "17%"}}}, "atoms_in_the_cell": {"O": 70, "Ta": 16, "Ti": 7, "Zr": 8}, "density_g_per_cm3": 6.135, "youngs_modulus_gpa": 86.866, "mean_coordination": 5.742, "mean_bond_length_angstrom": 1.985, "formation_energy_ev_per_atom": -3.225, "static_dielectric_constant": 17.784, "refractive_index": 2.12, "tauc_gap_ev": 4.623, "bulk_modulus_gpa": 73.448, "shear_modulus_gpa": 33.336, "electronic_dielectric_constant": 4.311, "hse06_gap_between_levels_at_gamma_ev": 4.676, "failures": [], "structure_from_the_learned_potential": {"cubic_cell_side_angstrom": 11.138, "positions_angstrom": {"O": [[1.685, 1.3, 2.96], [8.441, 7.962, 4.618], [1.626, 10.131, 9.398], [10.25, 4.817, 10.517], [7.522, 4.597, 8.319], [7.315, 0.548, 0.655], [3.353, 6.745, 8.33], [1.422, 6.099, 5.807], [7.967, 2.671, 9.92], [10.506, 5.768, 4.477], [4.25, 8.957, 5.872], [10.588, 2.007, 8.961], [3.902, 5.483, 0.723], [4.564, 0.349, 10.244], [8.938, 7.147, 9.646], [1.5, 6.356, 2.512], [9.537, 6.532, 1.799], [9.039, 9.171, 0.719], [2.483, 10.752, 7.026], [6.13, 9.64, 3.841], [4.812, 4.127, 9.137], [2.246, 4.571, 9.906], [11.069, 3.903, 1.804], [9.656, 1.824, 0.978], [4.28, 7.016, 2.744], [0.198, 4.58, 8.06], [4.814, 0.066, 7.547], [7.689, 10.817, 5.745], [6.885, 7.798, 2.071], [5.142, 10.38, 1.196], [8.607, 3.986, 2.698], [6.011, 5.026, 2.762], [4.342, 5.861, 5.387], [1.75, 8.398, 7.301], [0.864, 10.632, 4.698], [0.943, 3.398, 5.588], [2.597, 8.895, 1.823], [1.207, 2.18, 0.105], [10.881, 8.379, 5.564], [2.859, 1.339, 5.175], [11.084, 11.064, 1.643], [7.43, 11.081, 8.566], [5.466, 0.651, 5.269], [10.999, 8.578, 2.974], [3.88, 9.202, 9.269], [7.797, 1.918, 4.402], [3.773, 1.69, 1.512], [10.568, 2.046, 3.776], [5.772, 1.124, 2.795], [5.79, 2.844, 0.059], [5.801, 5.987, 10.289], [6.125, 2.515, 7.121], [0.383, 7.326, 9.312], [8.422, 1.817, 7.261], [2.493, 1.753, 8.782], [9.414, 10.921, 10.125], [6.709, 9.053, 10.175], [9.368, 3.838, 5.884], [4.718, 8.02, 0.581], [3.572, 10.593, 3.666], [4.247, 3.158, 3.991], [6.854, 4.402, 5.374], [7.607, 4.935, 0.395], [9.762, 6.338, 7.105], [9.898, 9.457, 7.615], [2.524, 7.18, 10.727], [8.534, 10.545, 2.874], [0.151, 0.904, 6.55], [2.198, 8.132, 4.508], [7.679, 8.337, 7.537]], "Ta": [[9.089, 7.994, 6.37], [0.946, 1.555, 5.019], [6.569, 4.143, 10.006], [3.256, 0.055, 8.86], [8.891, 1.362, 9.085], [0.288, 2.039, 1.684], [7.066, 0.102, 3.948], [2.056, 8.243, 9.197], [11.088, 4.896, 6.185], [6.659, 0.695, 7.004], [5.304, 4.622, 4.383], [9.038, 11.079, 0.958], [3.785, 5.566, 9.859], [9.457, 4.832, 1.17], [3.881, 10.773, 5.696], [0.631, 7.146, 4.033]], "Ti": [[10.244, 6.076, 9.12], [5.442, 1.201, 0.779], [9.064, 3.096, 4.152], [2.877, 6.964, 1.485], [3.894, 1.479, 3.253], [7.613, 3.591, 6.862], [5.108, 9.486, 10.675]], "Zr": [[4.702, 9.017, 2.587], [1.317, 10.116, 2.808], [3.134, 7.27, 6.16], [0.487, 9.955, 6.644], [8.46, 9.066, 9.316], [1.098, 3.036, 9.421], [5.874, 6.302, 1.211], [8.737, 8.276, 2.564]]}}, "structure_relaxed_by_dft": {"cubic_cell_side_angstrom": 11.12, "positions_angstrom": {"O": [[1.691, 1.321, 2.967], [8.406, 7.952, 4.592], [1.628, 10.126, 9.452], [10.306, 4.748, 10.498], [7.555, 4.599, 8.286], [7.3, 0.526, 0.672], [3.351, 6.782, 8.329], [1.404, 6.113, 5.803], [7.948, 2.636, 9.872], [10.463, 5.782, 4.468], [4.241, 8.963, 5.88], [10.578, 1.974, 8.931], [3.92, 5.45, 0.703], [4.574, 0.355, 10.252], [8.905, 7.085, 9.65], [1.517, 6.319, 2.547], [9.547, 6.489, 1.795], [9.052, 9.136, 0.707], [2.461, 10.744, 7.051], [6.119, 9.608, 3.835], [4.833, 4.13, 9.086], [2.26, 4.592, 9.813], [11.07, 3.897, 1.853], [9.64, 1.834, 0.939], [4.301, 6.942, 2.753], [0.147, 4.56, 8.035], [4.783, 0.113, 7.544], [7.685, 10.763, 5.726], [6.888, 7.798, 2.042], [5.099, 10.344, 1.213], [8.587, 3.956, 2.679], [6.073, 5.0, 2.708], [4.322, 5.911, 5.373], [1.706, 8.402, 7.316], [0.877, 10.619, 4.697], [0.928, 3.417, 5.527], [2.599, 8.837, 1.859], [1.217, 2.206, 0.117], [10.843, 8.384, 5.545], [2.85, 1.357, 5.183], [11.068, 11.052, 1.65], [7.411, 11.033, 8.542], [5.467, 0.638, 5.266], [10.991, 8.569, 2.957], [3.874, 9.202, 9.257], [7.739, 1.921, 4.429], [3.783, 1.718, 1.515], [10.517, 1.991, 3.763], [5.765, 1.115, 2.804], [5.805, 2.836, 0.059], [5.814, 5.991, 10.24], [6.103, 2.526, 7.096], [0.37, 7.304, 9.32], [8.394, 1.796, 7.215], [2.462, 1.77, 8.798], [9.392, 10.872, 10.104], [6.702, 9.029, 10.201], [9.331, 3.831, 5.85], [4.697, 7.982, 0.596], [3.559, 10.592, 3.665], [4.243, 3.201, 3.982], [6.798, 4.445, 5.356], [7.632, 4.926, 0.348], [9.746, 6.343, 7.083], [9.853, 9.451, 7.605], [2.511, 7.169, 10.736], [8.54, 10.526, 2.861], [0.124, 0.909, 6.536], [2.19, 8.162, 4.514], [7.647, 8.28, 7.541]], "Ta": [[9.051, 7.99, 6.345], [0.931, 1.565, 5.005], [6.582, 4.125, 9.963], [3.236, 0.08, 8.874], [8.878, 1.329, 9.035], [0.292, 2.029, 1.688], [7.064, 0.078, 3.938], [2.047, 8.238, 9.205], [11.048, 4.904, 6.156], [6.65, 0.693, 6.981], [5.276, 4.695, 4.325], [9.049, 11.055, 0.951], [3.811, 5.574, 9.834], [9.461, 4.784, 1.163], [3.857, 10.782, 5.708], [0.634, 7.145, 4.037]], "Ti": [[10.228, 6.043, 9.114], [5.456, 1.198, 0.774], [9.033, 3.061, 4.137], [2.887, 6.907, 1.493], [3.905, 1.509, 3.25], [7.576, 3.599, 6.816], [5.089, 9.458, 10.675]], "Zr": [[4.68, 8.977, 2.606], [1.341, 10.094, 2.821], [3.131, 7.288, 6.184], [0.465, 9.955, 6.635], [8.439, 9.02, 9.31], [1.057, 3.072, 9.425], [5.908, 6.283, 1.183], [8.749, 8.242, 2.539]]}}, "run_times": ["melt and quench on the learned potential PET-MAD-S 1.6 (with VASP's single points, to correct its pressure), 6 runs (101 to 104 atoms): 7,155 to 9,514 s each on 4 vCPUs (AMD EPYC).", "r²SCAN+rVV10 relaxation in VASP, 6 runs (101 to 104 atoms): 836 to 4,045 s each on 16 vCPUs (AMD EPYC, Intel Xeon).", "r²SCAN response to a field in VASP, 4 runs (101 atoms): 1,517 to 2,894 s each on 16 vCPUs (AMD EPYC, Intel Xeon).", "r²SCAN+rVV10 force constants in VASP, 4 runs (101 atoms): 440 to 770 s each on 16 vCPUs (AMD EPYC).", "r²SCAN+rVV10 elastic constants in VASP, 6 runs (101 to 104 atoms): 1,084 to 1,925 s each on 16 vCPUs (AMD EPYC, Intel Xeon).", "HSE06 levels in VASP, 4 runs (101 atoms): 216 to 322 s each on 16 vCPUs (AMD EPYC, Intel Xeon).", "r²SCAN optical spectrum in VASP, 4 runs (101 atoms): 733 to 838 s each on 16 vCPUs (AMD EPYC, Intel Xeon)."]}